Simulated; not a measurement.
{"formula": "Rh4Zn3As", "space_group": "P4/mmm", "property": "electric field gradients and quadrupole couplings", "method": {"name": "r²SCAN", "program": "dft", "known_error": "In our tests on 74 crystals, 83 quadrupole couplings of various elements lay typically 10% from the measured ones, and within 25% four times in five, though small ones can be far off."}, "notes": ["The gradients are for atoms at rest. Vzz is the tensor's principal value of largest size. A coupling is the size of eQVzz/h, for the isotope's tabulated quadrupole moment Q (Stone, IAEA, INDC(NDS)-0833, 2021). A site's number counts its element's sites in the structure's order."], "caution": "Some of these results are doubtful; see the notes after them.", "values": {"sites": {"Rh": {"Vzz_1e21_V_per_m2": 3.9, "asymmetry": 0.94}, "Zn1": {"Vzz_1e21_V_per_m2": -0.45, "asymmetry": 0.0, "isotope": "67Zn", "quadrupole_coupling_size_MHz": 1.33, "highest_NQR_line_MHz": 0.398}, "Zn2": {"Vzz_1e21_V_per_m2": -3.27, "asymmetry": 0.0, "isotope": "67Zn", "quadrupole_coupling_size_MHz": 9.64, "highest_NQR_line_MHz": 2.89}, "Zn3": {"Vzz_1e21_V_per_m2": 3.25, "asymmetry": 0.0, "isotope": "67Zn", "quadrupole_coupling_size_MHz": 9.6, "highest_NQR_line_MHz": 2.88}, "As": {"Vzz_1e21_V_per_m2": 1.03, "asymmetry": 0.0, "Vzz_axis": "along c", "isotope": "75As", "quadrupole_coupling_size_MHz": 7.77, "highest_NQR_line_MHz": 3.89}}}, "structure": {"cell": {"a": 4.233, "c": 5.99}, "sites": [["Rh", "4i", 0, 0.5, 0.2583], ["Zn", "1a", 0, 0, 0], ["Zn", "1b", 0, 0, 0.5], ["Zn", "1c", 0.5, 0.5, 0], ["As", "1d", 0.5, 0.5, 0.5]], "relaxed_in": "r²SCAN", "starting_structure": "a calculated one from the Alexandria database"}, "ground_state": {"method": "r²SCAN", "program": "dft", "energy_above_hull_meV_per_atom": 33, "magnetic_order": "none"}, "notes_on_the_results": {"notes": ["At As, a coarser mesh of k-points changes the gradient by 5%.", "By Löwdin's projections, As's p orbital along the axis of Vzz holds 1.17 electrons, and the two across it 1.19 each on average. These counts move charge from anions to cations, so they compare only between sites with like neighbours, and to about 0.03 electron. In our tests an imbalance of under 0.2 electron followed the gradient poorly.", "At Rh, Zn1, Zn2 and Zn3, a coarser mesh of k-points may change the gradient by up to a quarter, or by 0.04 × 10²¹ V/m² where it is small.", "Where the asymmetry is near 1, Vzz's sign and axis say little."]}, "run_times": {"this_property": ["r²SCAN single point with electric field gradients (8 atoms, 3,528 k-points): 14 s on 16 vCPUs (AMD EPYC).", "r²SCAN single point with electric field gradients (8 atoms, 1,694 k-points): 32 s on 4 vCPUs (AMD EPYC).", "r²SCAN single point (8 atoms, 810 k-points): 21 s on 4 vCPUs (AMD EPYC).", "Together these used 7.3 vCPU-minutes."]}}